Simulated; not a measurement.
{"conductor": "NiSi (MnP type)", "space_group": "Pnma", "boundary": "(011) twin boundary", "disorientation_deg": 62, "guest": "Mg in place of Si", "series": ["The resistance that guests add to the (011) twin boundary of NiSi (MnP type)", "The resistance that Mg adds to conductors' grain boundaries"], "method": "Landauer transmission at zero bias between two semi-infinite perfect crystals, from plane-wave PAW DFT in our DFT code, in r²SCAN, PBEsol and LAK (the meta-GGA of Lebeda, Aschebrock and Kümmel), all on one structure. The junction's potential comes from a slab of 140 atoms, with about 15 Å or more of each crystal, k-points that span 38 Å or more, a Gaussian smearing of 0.1 eV and no search for lower electronic states. Each crystal's potential comes from a bulk run of its own. The plane waves fade out smoothly around 480 eV in r²SCAN, 360 eV in PBEsol and 570 eV in LAK. The conductance per area, G, is averaged over the electrons' energies at 300 K, with the atoms at rest, and is summed over 870 inequivalent k-points in r²SCAN, which the program refined. With G₁ and G₂ the perfect crystals' ballistic conductances, the specific resistance is 1/G − (1/G₁ + 1/G₂)/2, a formula that takes the arriving electrons' directions to be randomised. 1 fΩ m² is 10⁻¹⁵ Ω m². Those sizes and methods are of the cell with 3.01 guests per nm². The clean boundary has the same cutoffs, in its own repeat.", "structure_found_by": "The clean boundary is flat, ordered and at 0 K. 854 trials on interatomic potentials, ranked by the learned potential PET-MAD, proposed its forms, at the crystal's own composition. r²SCAN relaxed the best in a periodic bicrystal, whose boundaries are about 14 Å apart, and this is the lowest that ended soundly, or the simplest that ties with it. It was then set between two perfect crystals at r²SCAN's lattice, which were held at the offset of that bicrystal's grains, and r²SCAN relaxed the 20 Å between them again, in a slab with about 7 Å or more of each. At 1.51 guests per nm², a learned potential proposed the guest's sites, r²SCAN relaxed 4 of them, and the lowest sound one was taken. Each denser cell starts from that site in a smaller repeat, with no new search, so it needn't be the lowest form at its coverage, and whether it would form wasn't calculated. Every cell was relaxed as a bicrystal with guests at one of its two boundaries, whose grains could part and slide, and then between perfect crystals as the clean one was. The guests are an ordered array, and not a random one. The dilute guest had no moment over 0.1 μB, so no cell has spin.", "tests": "On 15 ordered grain boundaries in 11 conductors, 25 Å of each crystal in the slab changed the resistance by at most 0.5%. Relaxing a region about 10 Å thicker around each of those boundaries changed its resistance by at most 2%. As a second code, SIESTA with TBtrans repeated 200 of our smaller ordered boundaries in PBEsol, on the same structures and by the same formula. Of those, 95 had a guest, and 183 were drawn at random. It gave no result on 2 more. Our DFT code's whole resistance differed from SIESTA's by a median 1.3%, and by at most 20%. In seven null tests, in which the guest was the host's own atom in a shaken supercell, the resistance came within 1.5% of the clean boundary's, and our margin for a real change is twice that. Without the refined run, what the guests add in the main method moved by a median 0.2% of the clean boundary's resistance, and by at most 3%, in 51 cells of 19 cases. A null test at copper's coherent twin was then 3.6% off, so without that run the margin is 7% at a boundary that reflects under a tenth.", "lab_check": "We found no usable measurement of what a known amount of an impurity adds to a boundary's resistance. On elemental metals' clean boundaries this method missed its lab check, as in earlier studies, since real polycrystals resisted up to several times as much.", "the_dilute_site": {"about": "In r²SCAN, PBEsol and RPBE, on r²SCAN's structures, scaled to each method's lattice, at a fixed length and at 0 K. A negative energy favours the boundary over the guest's lowest such site in the bulk. In 20 tests, twice the area moved such an energy by about 0.04 eV on average (3 to 6% of the mean size), and by 0.2 eV at most. The lab check above isn't of these energies.", "sort": "in place of Si", "distance_from_the_boundary's_plane_A": 1.08, "segregation_energy_eV": {"r²SCAN": 0.09, "PBEsol": 0.1, "RPBE": 0.08}}, "by_coverage": [{"guests_per_nm2": 1.51, "guests'_spacing_along_their_rows_and_between_those_A": [8.3, 8.0], "doubts": ["Some of these results are doubtful; see the notes after them."], "results": {"r²SCAN": {"specific_resistance_fOhm_m2": 2.24, "conductance_per_fOhm_m2": 0.2489, "perfect_crystal's_ballistic_conductance_per_fOhm_m2": 0.563, "percent_of_channels_reflected": 55.8, "program's_estimate_of_the_k_sum's_error_in_the_conductance_percent": 0.7}, "PBEsol": {"specific_resistance_fOhm_m2": 2.14, "conductance_per_fOhm_m2": 0.2566, "perfect_crystal's_ballistic_conductance_per_fOhm_m2": 0.57, "percent_of_channels_reflected": 55.0, "program's_estimate_of_the_k_sum's_error_in_the_conductance_percent": 0.7}, "LAK": {"specific_resistance_fOhm_m2": 2.3, "conductance_per_fOhm_m2": 0.2449, "perfect_crystal's_ballistic_conductance_per_fOhm_m2": 0.559, "percent_of_channels_reflected": 56.2, "program's_estimate_of_the_k_sum's_error_in_the_conductance_percent": 0.7}}, "clean_boundary's_specific_resistance_fOhm_m2": {"r²SCAN": 1.84, "PBEsol": 1.78, "LAK": 1.89}, "added_resistance_fOhm_m2": {"r²SCAN": 0.4, "PBEsol": 0.36, "LAK": 0.41}, "added_as_percent_of_the_clean": {"r²SCAN": 22, "PBEsol": 20, "LAK": 22}, "agreement": "All 3 methods with a value have it raise the resistance, by 20% to 22%.", "in_r²SCAN": {"guest's_neighbours_within_1.25_times_its_shortest_bonds_A": {"Ni": [2.44, 2.45, 2.48, 2.51, 2.56, 2.58], "Si": [2.73, 2.73, 3.05]}, "widening_over_the_clean_boundary_A": 0.05, "grains'_slide_from_the_start_A": 0.06, "largest_change_in_a_distance_under_3.5_A_from_the_start_A": 0.03, "guest's_Bader_charge_e": 1.58}, "notes_on_the_results": {"doubts": ["In r²SCAN and PBEsol and LAK this cell or the clean one lacks the second, refined self-consistent run, so their difference is less sure."]}}, {"guests_per_nm2": 3.01, "guests'_spacing_along_their_rows_and_between_those_A": [5.1, 6.5], "doubts": ["Some of these results are doubtful; see the notes after them."], "results": {"r²SCAN": {"specific_resistance_fOhm_m2": 2.39, "conductance_per_fOhm_m2": 0.2397, "perfect_crystal's_ballistic_conductance_per_fOhm_m2": 0.563, "percent_of_channels_reflected": 57.4, "program's_estimate_of_the_k_sum's_error_in_the_conductance_percent": 0.7}, "PBEsol": {"specific_resistance_fOhm_m2": 2.33, "conductance_per_fOhm_m2": 0.2447, "perfect_crystal's_ballistic_conductance_per_fOhm_m2": 0.57, "percent_of_channels_reflected": 57.0, "program's_estimate_of_the_k_sum's_error_in_the_conductance_percent": 0.7}, "LAK": {"specific_resistance_fOhm_m2": 2.43, "conductance_per_fOhm_m2": 0.2374, "perfect_crystal's_ballistic_conductance_per_fOhm_m2": 0.56, "percent_of_channels_reflected": 57.6, "program's_estimate_of_the_k_sum's_error_in_the_conductance_percent": 0.7}}, "clean_boundary's_specific_resistance_fOhm_m2": {"r²SCAN": 1.84, "PBEsol": 1.78, "LAK": 1.89}, "added_resistance_fOhm_m2": {"r²SCAN": 0.56, "PBEsol": 0.55, "LAK": 0.54}, "added_as_percent_of_the_clean": {"r²SCAN": 30, "PBEsol": 31, "LAK": 29}, "agreement": "All 3 methods with a value have it raise the resistance, by 29% to 31%.", "in_r²SCAN": {"guest's_neighbours_within_1.25_times_its_shortest_bonds_A": {"Ni": [2.44, 2.48, 2.48, 2.53, 2.58, 2.59], "Si": [2.72, 2.81, 2.97, 3.0]}, "widening_over_the_clean_boundary_A": 0.11, "grains'_slide_from_the_start_A": 0.3, "largest_change_in_a_distance_under_3.5_A_from_the_start_A": 0.31, "guest's_Bader_charge_e": 1.59}, "notes_on_the_results": {"doubts": ["In r²SCAN and PBEsol and LAK this cell or the clean one lacks the second, refined self-consistent run, so their difference is less sure."]}}], "the_boundary": {"about": "In r²SCAN, for the clean boundary in the periodic bicrystal. A bond joins unlike atoms within 2.94 Å. An atom is disturbed if its neighbours lie, as a root mean square, over a tenth of the shortest bond from their places in either grain.", "lattice_constants_A": [5.111, 3.345, 5.569], "energy_J_m2": 0.279, "excess_volume_A3_per_A2": 0.04, "repeat's_area_A2": 33.2, "the_boundary's_plane_is": "a glide plane", "disturbed_atoms_per_nm2": 12.0, "net_bonds_missing_per_nm2": 0.0, "shortest_distances_A": {"bicrystal": {"Ni–Ni": 2.6, "Ni–Si": 2.22, "Si–Si": 2.59}, "bulk": {"Ni–Ni": 2.64, "Ni–Si": 2.26, "Si–Si": 2.65}}}, "structure_at_3.01_guests_per_nm2": {"guest's_place_among_the_atoms_between_counted_from_0": 24, "repeat_in_the_plane_A": [[5.111, 0.0, 0.0], [0.0, 6.4961, 0.0]], "lower_crystal": {"fills_the_heights_below_A": 4.314, "vectors_A": [[5.111, 0.0, 0.0], [0.0, 6.4961, 0.0], [0.0, 1.7221, 2.8673]], "atoms_A": [["Ni", 3.869, 1.161, 8.44], ["Ni", 6.346, 4.409, 8.44], ["Ni", 8.902, 3.825, 8.79], ["Ni", 6.425, 0.577, 8.79], ["Si", 4.744, 4.052, 6.703], ["Si", 5.472, 2.526, 9.571], ["Si", 8.027, 0.935, 10.526], ["Si", 7.299, 2.461, 7.659]]}, "atoms_between_A": [["Si", 2.918, 3.965, 4.793], ["Si", 2.19, 0.72, 4.794], ["Ni", 3.867, 5.904, 5.578], ["Ni", 1.235, 2.67, 5.573], ["Ni", 3.789, 2.085, 5.916], ["Ni", 1.31, 5.324, 5.917], ["Si", 0.357, 0.785, 6.683], ["Si", 4.753, 4.016, 6.725], ["Si", 2.909, 5.651, 7.657], ["Si", 2.184, 2.419, 7.66], ["Ni", 3.867, 1.122, 8.425], ["Ni", 1.247, 4.343, 8.475], ["Ni", 1.325, 0.541, 8.738], ["Ni", 3.793, 3.753, 8.807], ["Si", 4.736, 5.736, 9.45], ["Si", 0.36, 2.436, 9.63], ["Si", 2.892, 0.824, 10.548], ["Si", 2.181, 4.025, 10.596], ["Ni", 1.175, 5.979, 11.117], ["Ni", 3.885, 2.746, 11.37], ["Ni", 3.832, 5.381, 11.458], ["Ni", 1.329, 2.158, 11.744], ["Si", 4.776, 0.79, 12.449], ["Si", 0.296, 4.154, 12.487], ["Mg", 2.237, 6.012, 13.311], ["Si", 2.991, 2.605, 13.54], ["Ni", 1.33, 3.904, 14.488], ["Ni", 3.947, 4.521, 14.555], ["Ni", 4.001, 0.73, 14.557], ["Ni", 1.378, 1.395, 14.685], ["Si", 0.517, 5.889, 15.417], ["Si", 4.793, 2.66, 15.467], ["Si", 2.377, 4.447, 16.373], ["Si", 2.92, 1.183, 16.438], ["Ni", 3.992, 5.771, 17.145], ["Ni", 1.315, 2.54, 17.174], ["Ni", 3.878, 3.076, 17.565], ["Ni", 1.411, 6.308, 17.569], ["Si", 4.862, 1.145, 18.312], ["Si", 0.436, 4.391, 18.316], ["Si", 3.02, 6.0, 19.25], ["Si", 2.278, 2.755, 19.266], ["Ni", 3.962, 4.055, 20.061], ["Ni", 1.337, 0.806, 20.065], ["Ni", 1.41, 4.644, 20.398], ["Ni", 3.89, 1.389, 20.397], ["Si", 0.459, 2.694, 21.17], ["Si", 4.838, 5.94, 21.172], ["Si", 2.287, 1.064, 22.139], ["Si", 3.012, 4.311, 22.138], ["Ni", 1.333, 5.614, 22.915], ["Ni", 3.967, 2.365, 22.916], ["Ni", 1.409, 2.952, 23.255], ["Ni", 3.89, 6.199, 23.255], ["Si", 4.841, 4.254, 24.042], ["Si", 0.459, 1.005, 24.042]], "upper_crystal": {"fills_the_heights_above_A": 24.52, "vectors_A": [[-5.111, 0.0, 0.0], [0.0, -6.4961, 0.0], [0.0, -1.7221, 2.8673]], "atoms_A": [["Ni", 6.443, 7.36, 20.044], ["Ni", 3.966, 4.112, 20.044], ["Ni", 1.411, 4.695, 20.394], ["Ni", 3.888, 7.943, 20.394], ["Si", 5.568, 4.469, 18.307], ["Si", 4.841, 5.995, 21.175], ["Si", 2.285, 7.586, 22.13], ["Si", 3.013, 6.06, 19.263]]}}, "notes_on_the_results": {"doubts": ["In r²SCAN the guest hardly binds to this boundary, if at all, so it wouldn't gather there. Its site lies 1.1 Å from the plane."]}, "run_times": ["r²SCAN relaxation between two leads, in our DFT code (96 atoms): 15 s on one H200.", "r²SCAN relaxation of a bicrystal and its third vector, in our DFT code, 4 runs (80 to 160 atoms): 22 to 124 s each on 32 vCPUs (AMD EPYC).", "r²SCAN relaxation between two leads, in our DFT code, 2 runs (96 to 192 atoms): 97 to 956 s each on 32 vCPUs (AMD EPYC, Intel Xeon).", "r²SCAN transmission in our DFT code, 2 runs (140 to 280 atoms): 116 to 300 s each on one H100.", "PBEsol transmission in our DFT code, 2 runs (140 to 280 atoms): 134 to 455 s each on one H100.", "LAK transmission in our DFT code, 3 runs (140 to 280 atoms): 76 to 366 s each on one H100.", "r²SCAN transmission in our DFT code (140 atoms): 1,315 s on 32 vCPUs (AMD EPYC).", "PBEsol transmission in our DFT code (140 atoms): 1,301 s on 32 vCPUs (AMD EPYC 9755)."]}